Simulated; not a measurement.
{"formula": "Pd(AsF6)Br", "space_group": "P1", "property": "one free layer's structure and bands, and the energy to peel it off the crystal", "method": {"name": "r²SCAN+rVV10, with HSE06 for the gap that is marked so", "program": "dft", "known_error": "In our tests its exfoliation energies lay within the wide scatter of measurements for three crystals and 35% under the one measurement for a fourth, the gaps of 11 monolayers were on average a fifth narrower than tunnelling spectra give on a substrate (which itself narrows them), and the ionisation energies of three dichalcogenides were within 0.15 eV of the usual values on a substrate, so that with the narrow gaps their affinities came out 0.4 to 0.6 eV too large, while wide-gap BN's ionisation energy was 1.5 eV too small. Those tests were all without HSE06."}, "notes": ["Here k is in the reciprocal vectors of the layer's cell.", "The layer is polar, so its ionisation energies and affinities are for its lower face and then its upper one, by the heights in its structure.", "The layer's values leave out spin–orbit coupling.", "The layer was relaxed with about 14 Å of vacuum between its images, keeping its symmetry, and wasn't tested for distortions or unstable vibrations. Its cell is converged to about 0.3% by its stress, with any steps made between relaxations in fixed cells.", "The space group and the ground state are the bulk crystal's, as are the sizes of the errors in the later notes, though their warnings about the method hold for the layer too."], "caution": "Some of these results are doubtful; see the notes after them.", "values": {"exfoliation_energy_meV_per_Å2": 16.1, "exfoliation_energy_meV_per_atom": 59, "layer_band_gap_eV": 0.43, "layer_gap_is_direct": false, "layer_least_direct_gap_eV": 0.55, "layer_valence_top_at": "k = (0.5, 0)", "layer_conduction_bottom_at": "k = (0, 0.5)", "layer_band_gap_hse06_eV": 1.55, "layer_ionisation_energy_eV": [7.56, 7.63], "layer_electron_affinity_eV": [7.13, 7.2], "layer_step_in_vacuum_level_eV": 0.07, "layer_magnetic_order": "none", "layer_thickness_between_outermost_nuclei_Å": 2.65, "layer_strain_when_freed_percent": {"least": -1.1, "greatest": 0.6}, "layer_spacing_in_the_crystal_Å": 4.19, "shortest_contact_between_layers_Å": 2.69}, "structure": {"free_layer": {"layer_group_in_its_standard_setting": "p1", "cell": {"a": 4.683, "b": 7.084, "gamma": 98.55}, "columns": ["element", "x", "y", "height_Å"], "atoms": [["Pd", 0.0058, 0.0032, -0.024], ["As", 0.9899, 0.5002, -0.017], ["Br", 0.5065, 0.9893, 0.68], ["F", 0.8133, 0.3781, -1.325], ["F", 0.2975, 0.5372, -0.953], ["F", 0.9038, 0.7269, -0.673], ["F", 0.0894, 0.2774, 0.635], ["F", 0.6804, 0.4664, 0.903], ["F", 0.1634, 0.6139, 1.325]], "relaxed_in": "r²SCAN+rVV10"}, "bulk_crystal": {"cell": {"a": 4.672, "b": 5.031, "c": 6.169, "alpha": 101.35, "beta": 90.06, "gamma": 103.2}, "sites": [["Pd", "1a", 0, 0, 0], ["As", "1a", 0.9807, 0.4736, 0.5078], ["Br", "1a", 0.4732, 0.8816, 0.0449], ["F", "1a", 0.0633, 0.1659, 0.3379], ["F", "1a", 0.103, 0.3787, 0.7392], ["F", "1a", 0.3261, 0.6609, 0.4771], ["F", "1a", 0.6368, 0.2888, 0.5459], ["F", "1a", 0.8555, 0.5563, 0.2725], ["F", "1a", 0.9075, 0.789, 0.6722]], "relaxed_in": "r²SCAN+rVV10", "starting_structure": "a calculated one from the Alexandria database"}}, "ground_state": {"method": "r²SCAN+rVV10", "program": "dft", "energy_above_hull_meV_per_atom": 92, "magnetic_order": "none"}, "notes_on_the_results": {"notes": ["Where the edges lie is less sure than the gap, since other valleys may come close.", "In HSE06, by the DFT code, at the same positions and without spin–orbit coupling or a dipole correction, the layer's gap is 1.55 eV, direct or nearly so. The crystal's gap in HSE06 is 1.40 eV.", "The shortest contact between the crystal's layers is Pd–F, which may be partly a chemical bond, unlike those in the van der Waals crystals of our tests.", "The remaining notes are on the crystal's structure and ground state.", "In r²SCAN+rVV10, a gap as narrow as this crystal's is often half the real one, or less."]}, "run_times": {"this_property": ["r²SCAN+rVV10 single point, 10 runs (9 atoms, 315 k-points): 11 to 21 s each on 16 vCPUs (Intel Xeon), summing to 2.6 min.", "r²SCAN+rVV10 single point, 2 runs (9 atoms, 35 k-points, cell with vacuum): 26 to 36 s each on 4 vCPUs (Intel Xeon).", "r²SCAN+rVV10 relaxation in a fixed cell, 5 runs (9 atoms, 35 k-points, cell with vacuum): from 19 s (5 steps) to 73 s (6 steps) on 16 vCPUs (Intel Xeon), summing to 3.3 min.", "r²SCAN+rVV10 single point with band energies, 2 runs (9 atoms, 35 k-points, cell with vacuum): 18 s (bands at 132 k-points) and 23 s (bands at 58 k-points) on 16 vCPUs (Intel Xeon).", "HSE06 single point with band energies (9 atoms, 30 k-points, bands at 4 k-points): 31 s on 32 vCPUs (Intel Xeon).", "HSE06 single point with band energies (9 atoms, 120 k-points, bands at 2 k-points): 39 s on 16 vCPUs (Intel Xeon).", "Together these used 2.3 vCPU-hours."]}}